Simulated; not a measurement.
{"formula": "RbCoF3", "space_group": "Pm-3m", "property": "relaxed structure and ground state", "method": {"name": "r²SCAN+rVV10", "program": "dft", "in_general": "The crystal is relaxed with density functional theory in a plane-wave PAW code, using r²SCAN+rVV10, with spin. That is r²SCAN, a meta-GGA functional, with the nonlocal rVV10 term for dispersion forces. DFT starts from a learned potential's guess (PET-MAD or PET-OMat) where that lies near the starting structure, and from the starting structure too where the guess goes far. A few collinear magnetic orders are tried wherever a moment survives, and the relaxation keeps the starting symmetry unless such an order lowers it. All this is at 0 K, for perfectly ordered crystals, without zero-point energy, spin–orbit coupling or a Hubbard U."}, "caution": "Some of these results are doubtful; see the notes after them.", "structure": {"cell": {"a": 4.089}, "sites": [["Rb", "1a", 0, 0, 0], ["Co", "1b", 0.5, 0.5, 0.5], ["F", "3c", 0, 0.5, 0.5]], "relaxed_in": "r²SCAN+rVV10", "starting_structure": "a calculated one from the Materials Cloud three-dimensional crystals database, as copied in the data set Massive Atomic Diversity", "before_relaxation": {"space_group": "Pm-3m", "cell": {"a": 4.081}, "sites": [["Rb", "1a", 0, 0, 0], ["Co", "1b", 0.5, 0.5, 0.5], ["F", "3c", 0, 0.5, 0.5]]}}, "values": {"volume_Å3_per_atom": 13.68, "density_g_per_cm3": 4.89, "formation_energy_eV_per_atom": -2.646, "cohesive_energy_eV_per_atom": 4.34, "band_gap_eV": 1.84, "least_direct_gap_eV": 1.84, "magnetic_order": "antiferromagnetic", "net_spin_moment_μB_per_formula_unit": 0.0, "largest_atomic_spin_moment_μB": 2.59}, "notes_on_the_results": {"notes": ["Relaxed RbCoF₃: space group Pm-3m, 5 atoms in the primitive cell, 13.68 Å³ per atom, 4.89 g/cm³", "Neighbours: Rb has 12 F at 2.89 Å [RbF₁₂ cuboctahedron]. Co has 6 F at 2.04 Å [CoF₆ octahedron]. F has 2 Co at 2.04 Å (180° apart) and 4 Rb at 2.89 Å. The shortest Rb–Co distance is 3.54 Å.", "Formation energy: −2.646 eV per atom, from bcc Rb (space group Im-3m), ferromagnetic fcc Co (space group Fm-3m, lower in r²SCAN+rVV10 than its usual form) and F₂ molecules.", "Magnetism: antiferromagnetic, with no net moment. Spins are opposed in all of the Co–Co pairs at 4.09 Å and in none at 5.78 Å. The spins form alternating (111) layers, 2.4 Å apart. The pairs that F bridges at over 140° are Co–F–Co at 4.09 Å (180°), all opposed. The moments within atomic spheres, whose radii are about 0.4 of each atom's shortest bond and so grow with it, are Co ±2.59 μB.", "This is the lowest state found from 19 collinear starts. On one structure close to the final one, rougher runs with fewer k-points give the states these energies in meV per Co, by the share of Co–Co pairs that are opposed: this order (all at 4.09 Å), −75; 2/3 at 4.09 Å, −52; 1/3 at 4.09 Å, −27; parallel, 0. With the full k-points, this state lies 68 meV per Co below parallel spins. Its orbitals stay ordered only under a strain of 1.5%, more than they cause, so that was kept, and its energy is a little above its minimum.", "The starting symmetry leaves electrons in a partly filled degenerate level, so strains that split it were tried too, and led to this state. Parallel spins weren't found with it split alike, so the difference between the two isn't a coupling of spins alone, and isn't counted as one.", "That distortion strains the crystal by up to 1.5%, which is averaged out in the structure above.", "Band gap (r²SCAN+rVV10): 1.84 eV, direct. That is in the zone of the magnetic cell, which is twice as large as the crystal's primitive cell and folds its bands."]}, "run_times": {"this_calculation": ["r²SCAN+rVV10 single point, 12 runs (spin-polarised): from 10 s (5 atoms, 128 k-points) to 42 s (10 atoms, 128 k-points, light settings) on 4 vCPUs (Intel Xeon), summing to 5.0 min.", "r²SCAN+rVV10 single point, 3 runs (spin-polarised): from 5 s (10 atoms, 7×7×7 k-mesh) to 19 s (10 atoms, 648 k-points) on 16 vCPUs, summing to 35 s.", "r²SCAN+rVV10 relaxation (5 atoms, 9×9×9 k-mesh, spin-polarised, 5 steps): 54 s on 4 vCPUs (Intel Xeon).", "r²SCAN+rVV10 relaxation (10 atoms, 300 k-points, spin-polarised, 7 steps): 38 s on 16 vCPUs (Intel Xeon).", "r²SCAN+rVV10 single point, 11 runs: from 3 s (5 atoms, 6×6×6 k-mesh, spin-polarised, light settings) to 32 s (10 atoms, 4×4×4 k-mesh, spin-polarised) on 4 vCPUs, summing to 2.4 min.", "r²SCAN+rVV10 single point (10 atoms, 7×7×7 k-mesh, spin-polarised): 15 s on 16 vCPUs (AMD EPYC).", "r²SCAN+rVV10 relaxation, 3 runs (spin-polarised): from 16 s (5 atoms, 128 k-points, 5 steps) to 23 s (10 atoms, 4×4×4 k-mesh, 6 steps) on 4 vCPUs (Intel Xeon), summing to 56 s.", "r²SCAN+rVV10 relaxation, 2 runs (10 atoms, spin-polarised): 10 s (4×4×4 k-mesh, 6 steps) and 11 s (300 k-points, 4 steps) on 16 vCPUs (AMD EPYC).", "r²SCAN+rVV10 single point with band energies, 2 runs (10 atoms, 7×7×7 k-mesh, spin-polarised): 4 s (bands at 19 k-points) and 6 s (bands at 61 k-points) on 16 vCPUs (AMD EPYC).", "Together these used 69 vCPU-minutes."]}}